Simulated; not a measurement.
{"material": "monolayer MoSSe (Se side down) on Ti(11-20)", "family": "contacts to monolayer semiconductors", "design": {"channel": "Se-down-MoSSe", "contact": "Ti", "face": "(11-20)"}, "system": "monolayer MoSSe (Se side down) on Ti(11-20)", "channel": "MoSSe (Se side down)", "contact": "Ti", "contact_structure": "hcp", "contact_face": "(11-20)", "method": "One unstrained sheet on a slab of the contact, relaxed in r²SCAN+rVV10 by our DFT code, with 0.1 eV of Gaussian smearing, from a structure that the learned potential PET-MAD had chosen and relaxed. The free sheet's HSE06 band edges, with spin–orbit shifts from r²SCAN in VASP, are placed by the electrostatic potential at the sheet's innermost atoms. The values are the cells' weighted mean.", "check_against_measurements": {"summary": "Against published spectra of 18 monolayers on clean conductors (such as those of Bruix et al.), hole barriers were 0.20 eV off (root mean square, and 0.64 at worst), and the change from one channel to another 0.13 eV off, while three monolayer transistors' electron barriers (Xing et al. and Liu et al.) were 0.16 to 0.63 eV under the calculated ones. The change from one contact to another is much less sure: in those spectra it was 0.23 eV off, no better than predicting no change (0.20), and in devices, mostly of thicker flakes that were calculated as one sheet, it was 0.34 eV off against 0.42, a gain that rests on one laboratory's series, with only 5 of 14 large calculated changes measured at half their size or more. One more measured contact gave no result, as its relaxation didn't settle. A later comparison, with one spectrum each of MoSSe, WSSe, PtTe₂, phosphorene, arsenene and PbI₂ (such as that of Sakano et al.), was worse: their hole barriers were 0.38 eV off (0.73 for phosphorene), and a change of channel 0.41 eV, against 0.73 for predicting none. Beyond those, only the dichalcogenides of Mo and W, PtSe₂, InSe and GaSe were compared. The other properties, the metallic compounds and most of the other contacts weren't.", "properties": {"electron barrier": {"bar": "missed, with an error of 0.23 eV in a change of contact in spectra, against 0.20 for predicting no change, though it met the bar in devices and, over all the spectra, for a change of channel", "least_change_taken_as_resolved": "0.45 eV"}, "hole barrier": {"bar": "missed, with an error of 0.23 eV in a change of contact in spectra, against 0.20 for predicting no change, though it met the bar in devices and, over all the spectra, for a change of channel", "least_change_taken_as_resolved": "0.45 eV"}}, "failed": {"a barrier's change between two contacts, against spectra": "an error in a change of 0.23 eV, against a bar of 0.40 and 0.20 for predicting no change, though it beat that against devices"}}, "limits": "This is an ideal, clean and static contact to an undoped sheet, unlike a metal that is evaporated straight onto one. The free sheet's edges are moved rigidly, which leaves out the contact's screening of the gap and the mixing of their states. Barriers read from transistors can be far lower. Only pure Fe, Co and Ni have spin, and no charge density wave is looked for, though a contact's free top layer can relax into one. The sheet can shift one thin slab's work function by up to about 0.3 eV.", "notes": ["its edges are moved with the potential at its middle, so once carriers enter a band that lies on one side, the barriers can be off by about 0.3 eV"], "caution": "Some of these results are doubtful; see the notes after them.", "definitions": "The electron barrier is the sheet's conduction edge less the Fermi level, and the hole barrier the Fermi level less its valence edge. The spacing is between the two facing planes of atoms. The work of separation parts the two without letting either relax.", "free_sheet": {"structure": "Janus 2H", "lattice_A": [3.237, 3.237], "ionisation_energy_eV": 5.588, "electron_affinity_eV": 3.641}, "values": {"electron_barrier_eV": 1.03, "hole_barrier_eV": 0.917, "work_function_of_slab_underside_eV": 3.327, "vacuum_level_change_on_adding_sheet_eV": 2.01, "rigid_work_of_separation_J_per_m2": 3.778, "spacing_between_outer_planes_A": 2.062}, "cells": [{"contact_thickness": "6 planes", "contact_strains": [0.0279, 0.0034], "area_A2": 145.16, "weight": 0.5, "values": {"electron_barrier_eV": 1.077, "hole_barrier_eV": 0.87, "work_function_of_slab_underside_eV": 3.323, "vacuum_level_change_on_adding_sheet_eV": 2.067, "rigid_work_of_separation_J_per_m2": 4.066, "spacing_between_outer_planes_A": 2.04}, "largest_force_eV_per_A": 0.019, "structure_from_learned_potential": {"cell_A": [[-9.71, 5.606, 0.0], [-11.328, -8.409, 0.0], [0.0, 0.0, 27.273]], "symbols": ["Mo", "S", "Se", "Mo", "S", "Se", "Mo", "S", "Se", "Mo", "S", "Se", "Mo", "S", "Se", "Mo", "S", "Se", "Mo", "S", "Se", "Mo", "S", "Se", "Mo", "S", "Se", "Mo", "S", "Se", "Mo", "S", "Se", "Mo", "S", "Se", "Mo", "S", "Se", "Mo", "S", "Se", "Mo", "S", "Se", "Mo", "S", "Se", "Ti", "Ti", "Ti", "Ti", "Ti", "Ti", "Ti", "Ti", "Ti", "Ti", "Ti", "Ti", "Ti", "Ti", "Ti", "Ti", "Ti", "Ti", "Ti", "Ti", "Ti", "Ti", "Ti", "Ti", "Ti", "Ti", "Ti", "Ti", "Ti", "Ti", "Ti", "Ti", "Ti", "Ti", "Ti", "Ti", "Ti", "Ti", "Ti", "Ti", "Ti", "Ti", "Ti", "Ti", "Ti", "Ti", "Ti", "Ti", "Ti", "Ti", "Ti", "Ti", "Ti", "Ti", "Ti", "Ti", "Ti", "Ti", "Ti", "Ti", "Ti", "Ti", "Ti", "Ti", "Ti", "Ti", "Ti", "Ti", "Ti", "Ti", "Ti", "Ti"], "positions_A": [[-26.598, 2.06, 18.285], [-26.545, 3.912, 19.829], [-26.511, 4.003, 16.553], [-21.595, -0.65, 18.392], [-21.603, 1.21, 19.944], [-21.347, 1.326, 16.789], [-23.166, 2.167, 18.376], [-23.302, 3.97, 19.972], [-23.102, 4.135, 16.848], [-24.912, 4.931, 18.415], [-24.813, 6.757, 19.984], [-24.945, 6.888, 16.837], [-18.422, -0.707, 18.381], [-18.401, 1.062, 20.005], [-18.254, 1.524, 15.119], [-19.875, 2.228, 18.617], [-20.054, 3.931, 20.243], [-20.549, 4.147, 15.038], [-21.515, 4.98, 18.673], [-21.61, 6.841, 20.164], [-21.197, 6.776, 16.939], [-16.849, 2.156, 18.626], [-16.747, 3.965, 20.192], [-17.227, 3.962, 16.953], [-18.467, 4.91, 18.844], [-18.336, 6.804, 20.273], [-17.939, 6.478, 15.045], [-19.883, 7.729, 18.774], [-20.049, 9.686, 20.065], [-20.275, 9.275, 15.019], [-13.416, 2.107, 18.478], [-13.534, 4.002, 19.946], [-13.51, 3.973, 16.799], [-15.276, 4.871, 18.485], [-15.109, 6.772, 19.971], [-15.328, 6.736, 16.824], [-16.877, 7.71, 18.616], [-16.748, 9.644, 19.996], [-17.111, 9.355, 16.747], [-11.891, 4.974, 18.479], [-11.932, 6.87, 19.907], [-11.87, 6.787, 16.678], [-13.562, 7.722, 18.354], [-13.575, 9.625, 19.792], [-13.462, 9.604, 16.568], [-8.734, 4.863, 18.521], [-8.679, 6.82, 19.919], [-8.764, 6.669, 16.64], [-10.69, 1.057, 14.308], [-5.448, 0.523, 14.186], [0.092, 0.305, 14.127], [-16.138, -3.183, 14.333], [-10.998, -3.884, 14.208], [-5.895, -4.221, 14.173], [-8.373, -1.606, 14.306], [-3.58, -2.08, 14.137], [-8.056, 3.291, 14.206], [-14.26, -5.833, 14.287], [-8.702, -6.51, 14.52], [-13.614, -1.13, 14.184], [-12.898, 1.162, 12.637], [-7.695, 0.731, 12.587], [-2.647, 0.27, 12.696], [-18.406, -2.986, 12.688], [-13.448, -3.53, 12.708], [-8.225, -4.025, 12.596], [-11.358, -1.336, 12.589], [-6.197, -1.804, 12.634], [-10.876, 3.364, 12.546], [-5.621, 2.919, 12.705], [-11.976, -5.97, 12.576], [-16.356, -0.912, 12.669], [-5.664, -4.204, 11.264], [-10.249, 0.934, 11.264], [-5.125, 0.467, 11.264], [0.0, 0.0, 11.264], [-15.914, -3.27, 11.264], [-10.789, -3.737, 11.264], [-13.936, -1.09, 11.264], [-8.811, -1.557, 11.264], [-3.686, -2.024, 11.264], [-8.272, 3.114, 11.264], [-14.475, -5.762, 11.264], [-9.35, -6.229, 11.264], [-8.226, -3.971, 9.759], [-12.812, 1.168, 9.759], [-7.687, 0.701, 9.759], [-2.562, 0.234, 9.759], [-18.476, -3.037, 9.759], [-13.351, -3.504, 9.759], [-16.498, -0.856, 9.759], [-11.373, -1.324, 9.759], [-6.248, -1.791, 9.759], [-10.834, 3.348, 9.759], [-5.709, 2.881, 9.759], [-11.913, -5.995, 9.759], [-10.789, -3.737, 8.327], [-5.664, -4.204, 8.327], [-10.249, 0.934, 8.327], [-5.125, 0.467, 8.327], [0.0, 0.0, 8.327], [-15.914, -3.27, 8.327], [-9.35, -6.229, 8.327], [-13.936, -1.09, 8.327], [-8.811, -1.557, 8.327], [-3.686, -2.024, 8.327], [-8.272, 3.114, 8.327], [-14.475, -5.762, 8.327], [-13.351, -3.504, 7.0], [-8.226, -3.971, 7.0], [-12.812, 1.168, 7.0], [-7.687, 0.701, 7.0], [-2.562, 0.234, 7.0], [-18.476, -3.037, 7.0], [-11.913, -5.995, 7.0], [-16.498, -0.856, 7.0], [-11.373, -1.324, 7.0], [-6.248, -1.791, 7.0], [-10.834, 3.348, 7.0], [-5.709, 2.881, 7.0]]}, "structure_after_dft": {"cell_A": [[-9.71, 5.606, 0.0], [-11.328, -8.409, 0.0], [0.0, 0.0, 27.273]], "symbols": ["Mo", "S", "Se", "Mo", "S", "Se", "Mo", "S", "Se", "Mo", "S", "Se", "Mo", "S", "Se", "Mo", "S", "Se", "Mo", "S", "Se", "Mo", "S", "Se", "Mo", "S", "Se", "Mo", "S", "Se", "Mo", "S", "Se", "Mo", "S", "Se", "Mo", "S", "Se", "Mo", "S", "Se", "Mo", "S", "Se", "Mo", "S", "Se", "Ti", "Ti", "Ti", "Ti", "Ti", "Ti", "Ti", "Ti", "Ti", "Ti", "Ti", "Ti", "Ti", "Ti", "Ti", "Ti", "Ti", "Ti", "Ti", "Ti", "Ti", "Ti", "Ti", "Ti", "Ti", "Ti", "Ti", "Ti", "Ti", "Ti", "Ti", "Ti", "Ti", "Ti", "Ti", "Ti", "Ti", "Ti", "Ti", "Ti", "Ti", "Ti", "Ti", "Ti", "Ti", "Ti", "Ti", "Ti", "Ti", "Ti", "Ti", "Ti", "Ti", "Ti", "Ti", "Ti", "Ti", "Ti", "Ti", "Ti", "Ti", "Ti", "Ti", "Ti", "Ti", "Ti", "Ti", "Ti", "Ti", "Ti", "Ti", "Ti"], "positions_A": [[-26.481, 1.974, 18.234], [-26.486, 3.825, 19.787], [-26.459, 3.929, 16.516], [-21.507, -0.739, 18.348], [-21.489, 1.158, 19.856], [-21.295, 1.244, 16.722], [-23.13, 2.064, 18.324], [-23.25, 3.886, 19.917], [-23.065, 4.036, 16.802], [-24.866, 4.851, 18.376], [-24.796, 6.685, 19.928], [-24.876, 6.798, 16.765], [-18.346, -0.772, 18.325], [-18.36, 0.993, 19.97], [-18.209, 1.464, 15.098], [-19.753, 2.188, 18.503], [-19.983, 3.882, 20.168], [-20.49, 4.133, 15.053], [-21.474, 4.91, 18.62], [-21.595, 6.726, 20.163], [-21.228, 6.689, 16.866], [-16.824, 2.051, 18.55], [-16.702, 3.89, 20.107], [-17.067, 3.888, 16.869], [-18.394, 4.84, 18.72], [-18.28, 6.713, 20.227], [-17.875, 6.451, 15.066], [-19.915, 7.565, 18.761], [-19.953, 9.54, 20.083], [-20.145, 9.169, 15.08], [-13.389, 2.026, 18.443], [-13.432, 3.94, 19.904], [-13.431, 3.89, 16.759], [-15.163, 4.813, 18.44], [-15.036, 6.723, 19.905], [-15.214, 6.655, 16.76], [-16.811, 7.563, 18.532], [-16.693, 9.52, 19.896], [-17.006, 9.295, 16.708], [-11.728, 4.807, 18.419], [-11.834, 6.721, 19.84], [-11.741, 6.653, 16.6], [-13.451, 7.625, 18.292], [-13.486, 9.51, 19.756], [-13.382, 9.515, 16.531], [-8.708, 4.762, 18.477], [-8.588, 6.707, 19.871], [-8.678, 6.591, 16.629], [-10.632, 1.015, 14.301], [-5.38, 0.482, 14.175], [-0.195, 0.31, 14.19], [-16.361, -3.333, 14.434], [-10.976, -3.889, 14.172], [-5.84, -4.182, 14.156], [-8.33, -1.64, 14.329], [-3.488, -2.029, 14.154], [-7.958, 3.272, 14.189], [-14.158, -5.92, 14.302], [-8.802, -6.601, 14.554], [-13.704, -1.057, 14.183], [-12.859, 1.183, 12.652], [-7.691, 0.716, 12.607], [-2.636, 0.244, 12.645], [-18.432, -3.004, 12.67], [-13.426, -3.49, 12.715], [-8.216, -4.035, 12.595], [-11.379, -1.328, 12.63], [-6.185, -1.81, 12.642], [-10.843, 3.393, 12.598], [-5.66, 2.891, 12.671], [-11.953, -5.977, 12.605], [-16.364, -0.91, 12.691], [-5.664, -4.204, 11.266], [-10.249, 0.934, 11.266], [-5.125, 0.467, 11.266], [0.0, 0.0, 11.266], [-15.914, -3.27, 11.266], [-10.789, -3.737, 11.266], [-13.936, -1.09, 11.266], [-8.811, -1.557, 11.266], [-3.686, -2.024, 11.266], [-8.272, 3.114, 11.266], [-14.475, -5.762, 11.266], [-9.35, -6.229, 11.266], [-8.226, -3.971, 9.812], [-12.812, 1.168, 9.812], [-7.687, 0.701, 9.812], [-2.562, 0.234, 9.812], [-18.476, -3.037, 9.812], [-13.351, -3.504, 9.812], [-16.498, -0.856, 9.812], [-11.373, -1.324, 9.812], [-6.248, -1.791, 9.812], [-10.834, 3.348, 9.812], [-5.709, 2.881, 9.812], [-11.913, -5.995, 9.812], [-10.789, -3.737, 8.397], [-5.664, -4.204, 8.397], [-10.249, 0.934, 8.397], [-5.125, 0.467, 8.397], [0.0, 0.0, 8.397], [-15.914, -3.27, 8.397], [-9.35, -6.229, 8.397], [-13.936, -1.09, 8.397], [-8.811, -1.557, 8.397], [-3.686, -2.024, 8.397], [-8.272, 3.114, 8.397], [-14.475, -5.762, 8.397], [-13.351, -3.504, 7.057], [-8.226, -3.971, 7.057], [-12.812, 1.168, 7.057], [-7.687, 0.701, 7.057], [-2.562, 0.234, 7.057], [-18.476, -3.037, 7.057], [-11.913, -5.995, 7.057], [-16.498, -0.856, 7.057], [-11.373, -1.324, 7.057], [-6.248, -1.791, 7.057], [-10.834, 3.348, 7.057], [-5.709, 2.881, 7.057]]}}, {"contact_thickness": "7 planes", "contact_strains": [0.0279, 0.0034], "area_A2": 145.16, "weight": 0.5, "values": {"electron_barrier_eV": 0.983, "hole_barrier_eV": 0.964, "work_function_of_slab_underside_eV": 3.331, "vacuum_level_change_on_adding_sheet_eV": 1.953, "rigid_work_of_separation_J_per_m2": 3.491, "spacing_between_outer_planes_A": 2.084}, "largest_force_eV_per_A": 0.035, "structure_from_learned_potential": {"cell_A": [[-9.71, 5.606, 0.0], [-11.328, -8.409, 0.0], [0.0, 0.0, 28.544]], "symbols": ["Mo", "S", "Se", "Mo", "S", "Se", "Mo", "S", "Se", "Mo", "S", "Se", "Mo", "S", "Se", "Mo", "S", "Se", "Mo", "S", "Se", "Mo", "S", "Se", "Mo", "S", "Se", "Mo", "S", "Se", "Mo", "S", "Se", "Mo", "S", "Se", "Mo", "S", "Se", "Mo", "S", "Se", "Mo", "S", "Se", "Mo", "S", "Se", "Ti", "Ti", "Ti", "Ti", "Ti", "Ti", "Ti", "Ti", "Ti", "Ti", "Ti", "Ti", "Ti", "Ti", "Ti", "Ti", "Ti", "Ti", "Ti", "Ti", "Ti", "Ti", "Ti", "Ti", "Ti", "Ti", "Ti", "Ti", "Ti", "Ti", "Ti", "Ti", "Ti", "Ti", "Ti", "Ti", "Ti", "Ti", "Ti", "Ti", "Ti", "Ti", "Ti", "Ti", "Ti", "Ti", "Ti", "Ti", "Ti", "Ti", "Ti", "Ti", "Ti", "Ti", "Ti", "Ti", "Ti", "Ti", "Ti", "Ti", "Ti", "Ti", "Ti", "Ti", "Ti", "Ti", "Ti", "Ti", "Ti", "Ti", "Ti", "Ti", "Ti", "Ti", "Ti", "Ti", "Ti", "Ti", "Ti", "Ti", "Ti", "Ti", "Ti", "Ti"], "positions_A": [[-26.301, 2.092, 19.578], [-26.249, 3.902, 21.135], [-26.295, 4.095, 17.706], [-21.36, -0.655, 19.777], [-21.424, 1.197, 21.317], [-21.148, 1.225, 18.119], [-22.938, 2.113, 19.669], [-23.007, 3.964, 21.214], [-22.845, 4.09, 18.106], [-24.66, 4.912, 19.697], [-24.505, 6.679, 21.333], [-24.613, 6.867, 18.142], [-18.112, -0.691, 19.712], [-18.093, 1.06, 21.338], [-18.083, 1.548, 16.524], [-19.686, 2.138, 19.959], [-19.748, 3.935, 21.544], [-19.533, 4.001, 18.292], [-21.201, 4.944, 19.886], [-21.245, 6.809, 21.405], [-21.027, 6.841, 18.261], [-16.47, 2.081, 19.962], [-16.391, 3.904, 21.537], [-16.586, 3.952, 18.335], [-18.069, 4.85, 20.127], [-18.03, 6.795, 21.534], [-17.873, 6.409, 16.499], [-19.519, 7.784, 20.013], [-19.717, 9.651, 21.423], [-20.116, 9.215, 16.499], [-13.149, 2.097, 19.839], [-13.198, 3.961, 21.381], [-13.199, 3.989, 18.208], [-14.878, 4.882, 19.902], [-14.798, 6.838, 21.316], [-15.021, 6.726, 18.18], [-16.574, 7.754, 19.921], [-16.406, 9.66, 21.31], [-16.828, 9.37, 17.986], [-11.602, 4.96, 19.894], [-11.669, 6.87, 21.296], [-11.52, 6.702, 17.989], [-13.235, 7.722, 19.678], [-13.322, 9.627, 21.088], [-13.192, 9.602, 17.764], [-8.409, 4.821, 19.869], [-8.382, 6.812, 21.264], [-8.503, 6.656, 18.074], [-10.593, 1.09, 15.678], [-5.414, 0.542, 15.595], [-0.325, 0.356, 15.713], [-16.632, -3.526, 16.09], [-10.83, -3.955, 15.571], [-5.779, -4.151, 15.55], [-8.577, -1.618, 15.698], [-3.402, -1.911, 15.578], [-7.999, 3.219, 15.611], [-14.312, -6.107, 15.796], [-8.931, -6.463, 15.904], [-13.669, -0.92, 15.602], [-12.813, 1.21, 14.079], [-7.7, 0.702, 14.017], [-2.6, 0.286, 14.041], [-18.47, -3.007, 14.115], [-13.491, -3.492, 14.26], [-8.179, -4.033, 13.994], [-11.358, -1.34, 14.172], [-6.174, -1.8, 14.063], [-10.811, 3.418, 14.01], [-5.655, 2.908, 14.114], [-11.975, -5.943, 14.064], [-16.332, -0.998, 14.239], [-5.664, -4.204, 12.719], [-10.249, 0.934, 12.719], [-5.125, 0.467, 12.719], [0.0, 0.0, 12.719], [-15.914, -3.27, 12.719], [-10.789, -3.737, 12.719], [-13.936, -1.09, 12.719], [-8.811, -1.557, 12.719], [-3.686, -2.024, 12.719], [-8.272, 3.114, 12.719], [-14.475, -5.762, 12.719], [-9.35, -6.229, 12.719], [-8.226, -3.971, 11.238], [-12.812, 1.168, 11.238], [-7.687, 0.701, 11.238], [-2.562, 0.234, 11.238], [-18.476, -3.037, 11.238], [-13.351, -3.504, 11.238], [-16.498, -0.856, 11.238], [-11.373, -1.324, 11.238], [-6.248, -1.791, 11.238], [-10.834, 3.348, 11.238], [-5.709, 2.881, 11.238], [-11.913, -5.995, 11.238], [-10.789, -3.737, 9.754], [-5.664, -4.204, 9.754], [-10.249, 0.934, 9.754], [-5.125, 0.467, 9.754], [0.0, 0.0, 9.754], [-15.914, -3.27, 9.754], [-9.35, -6.229, 9.754], [-13.936, -1.09, 9.754], [-8.811, -1.557, 9.754], [-3.686, -2.024, 9.754], [-8.272, 3.114, 9.754], [-14.475, -5.762, 9.754], [-13.351, -3.504, 8.328], [-8.226, -3.971, 8.328], [-12.812, 1.168, 8.328], [-7.687, 0.701, 8.328], [-2.562, 0.234, 8.328], [-18.476, -3.037, 8.328], [-11.913, -5.995, 8.328], [-16.498, -0.856, 8.328], [-11.373, -1.324, 8.328], [-6.248, -1.791, 8.328], [-10.834, 3.348, 8.328], [-5.709, 2.881, 8.328], [-15.914, -3.27, 7.0], [-10.789, -3.737, 7.0], [-5.664, -4.204, 7.0], [-10.249, 0.934, 7.0], [-5.125, 0.467, 7.0], [0.0, 0.0, 7.0], [-14.475, -5.762, 7.0], [-9.35, -6.229, 7.0], [-13.936, -1.09, 7.0], [-8.811, -1.557, 7.0], [-3.686, -2.024, 7.0], [-8.272, 3.114, 7.0]]}, "structure_after_dft": {"cell_A": [[-9.71, 5.606, 0.0], [-11.328, -8.409, 0.0], [0.0, 0.0, 28.544]], "symbols": ["Mo", "S", "Se", "Mo", "S", "Se", "Mo", "S", "Se", "Mo", "S", "Se", "Mo", "S", "Se", "Mo", "S", "Se", "Mo", "S", "Se", "Mo", "S", "Se", "Mo", "S", "Se", "Mo", "S", "Se", "Mo", "S", "Se", "Mo", "S", "Se", "Mo", "S", "Se", "Mo", "S", "Se", "Mo", "S", "Se", "Mo", "S", "Se", "Ti", "Ti", "Ti", "Ti", "Ti", "Ti", "Ti", "Ti", "Ti", "Ti", "Ti", "Ti", "Ti", "Ti", "Ti", "Ti", "Ti", "Ti", "Ti", "Ti", "Ti", "Ti", "Ti", "Ti", "Ti", "Ti", "Ti", "Ti", "Ti", "Ti", "Ti", "Ti", "Ti", "Ti", "Ti", "Ti", "Ti", "Ti", "Ti", "Ti", "Ti", "Ti", "Ti", "Ti", "Ti", "Ti", "Ti", "Ti", "Ti", "Ti", "Ti", "Ti", "Ti", "Ti", "Ti", "Ti", "Ti", "Ti", "Ti", "Ti", "Ti", "Ti", "Ti", "Ti", "Ti", "Ti", "Ti", "Ti", "Ti", "Ti", "Ti", "Ti", "Ti", "Ti", "Ti", "Ti", "Ti", "Ti", "Ti", "Ti", "Ti", "Ti", "Ti", "Ti"], "positions_A": [[-26.334, 2.005, 19.553], [-26.31, 3.84, 21.109], [-26.362, 3.997, 17.814], [-21.388, -0.739, 19.738], [-21.418, 1.134, 21.251], [-21.223, 1.157, 18.07], [-23.007, 2.058, 19.657], [-23.054, 3.895, 21.208], [-22.934, 3.986, 18.047], [-24.683, 4.853, 19.695], [-24.586, 6.657, 21.274], [-24.66, 6.784, 18.068], [-18.218, -0.756, 19.697], [-18.13, 0.984, 21.346], [-18.156, 1.504, 16.522], [-19.646, 2.027, 19.868], [-19.79, 3.846, 21.436], [-19.602, 3.946, 18.23], [-21.305, 4.845, 19.821], [-21.275, 6.75, 21.315], [-21.114, 6.765, 18.194], [-16.581, 2.011, 19.88], [-16.463, 3.822, 21.463], [-16.618, 3.895, 18.222], [-18.089, 4.818, 20.039], [-18.13, 6.703, 21.501], [-17.918, 6.405, 16.514], [-19.529, 7.754, 19.919], [-19.801, 9.544, 21.419], [-20.08, 9.211, 16.513], [-13.223, 2.03, 19.785], [-13.236, 3.914, 21.306], [-13.244, 3.93, 18.17], [-14.933, 4.823, 19.845], [-14.876, 6.759, 21.285], [-15.05, 6.661, 18.122], [-16.657, 7.569, 19.861], [-16.513, 9.54, 21.224], [-16.888, 9.302, 17.999], [-11.58, 4.887, 19.827], [-11.716, 6.768, 21.246], [-11.585, 6.653, 17.962], [-13.306, 7.65, 19.655], [-13.369, 9.549, 21.091], [-13.258, 9.522, 17.822], [-8.563, 4.774, 19.828], [-8.44, 6.713, 21.255], [-8.553, 6.593, 18.006], [-10.622, 1.052, 15.651], [-5.344, 0.483, 15.565], [-0.276, 0.369, 15.678], [-16.678, -3.532, 16.093], [-10.918, -3.928, 15.547], [-5.821, -4.157, 15.53], [-8.439, -1.634, 15.746], [-3.444, -1.982, 15.556], [-7.973, 3.203, 15.595], [-14.21, -6.006, 15.734], [-8.838, -6.524, 15.937], [-13.735, -0.924, 15.572], [-12.802, 1.213, 14.071], [-7.682, 0.698, 14.052], [-2.593, 0.256, 14.054], [-18.478, -3.024, 14.112], [-13.422, -3.471, 14.19], [-8.203, -4.031, 14.018], [-11.398, -1.316, 14.158], [-6.229, -1.801, 14.063], [-10.828, 3.418, 14.039], [-5.667, 2.894, 14.105], [-11.964, -5.955, 14.046], [-16.39, -0.948, 14.15], [-5.664, -4.204, 12.716], [-10.249, 0.934, 12.716], [-5.125, 0.467, 12.716], [0.0, 0.0, 12.716], [-15.914, -3.27, 12.716], [-10.789, -3.737, 12.716], [-13.936, -1.09, 12.716], [-8.811, -1.557, 12.716], [-3.686, -2.024, 12.716], [-8.272, 3.114, 12.716], [-14.475, -5.762, 12.716], [-9.35, -6.229, 12.716], [-8.226, -3.971, 11.253], [-12.812, 1.168, 11.253], [-7.687, 0.701, 11.253], [-2.562, 0.234, 11.253], [-18.476, -3.037, 11.253], [-13.351, -3.504, 11.253], [-16.498, -0.856, 11.253], [-11.373, -1.324, 11.253], [-6.248, -1.791, 11.253], [-10.834, 3.348, 11.253], [-5.709, 2.881, 11.253], [-11.913, -5.995, 11.253], [-10.789, -3.737, 9.814], [-5.664, -4.204, 9.814], [-10.249, 0.934, 9.814], [-5.125, 0.467, 9.814], [0.0, 0.0, 9.814], [-15.914, -3.27, 9.814], [-9.35, -6.229, 9.814], [-13.936, -1.09, 9.814], [-8.811, -1.557, 9.814], [-3.686, -2.024, 9.814], [-8.272, 3.114, 9.814], [-14.475, -5.762, 9.814], [-13.351, -3.504, 8.385], [-8.226, -3.971, 8.385], [-12.812, 1.168, 8.385], [-7.687, 0.701, 8.385], [-2.562, 0.234, 8.385], [-18.476, -3.037, 8.385], [-11.913, -5.995, 8.385], [-16.498, -0.856, 8.385], [-11.373, -1.324, 8.385], [-6.248, -1.791, 8.385], [-10.834, 3.348, 8.385], [-5.709, 2.881, 8.385], [-15.914, -3.27, 7.053], [-10.789, -3.737, 7.053], [-5.664, -4.204, 7.053], [-10.249, 0.934, 7.053], [-5.125, 0.467, 7.053], [0.0, 0.0, 7.053], [-14.475, -5.762, 7.053], [-9.35, -6.229, 7.053], [-13.936, -1.09, 7.053], [-8.811, -1.557, 7.053], [-3.686, -2.024, 7.053], [-8.272, 3.114, 7.053]]}}], "notes_on_the_results": {"notes": ["in the first cell, the contact's top atoms have rearranged, by up to 0.45 Å over the learned potential's relaxation and DFT's, while the slab's underside was held flat, so the barriers and the step in the vacuum level include any change that this makes in the contact", "in the first cell, the atoms of the sheet's lowest plane lie from 0.79 to 2.61 Å over the contact's top plane, and the barriers are means over places that differ by up to 0.64 eV", "in the second cell, the contact's top atoms have rearranged, by up to 0.67 Å over the learned potential's relaxation and DFT's, while the slab's underside was held flat, so the barriers and the step in the vacuum level include any change that this makes in the contact", "in the second cell, the atoms of the sheet's lowest plane lie from 0.83 to 2.55 Å over the contact's top plane, and the barriers are means over places that differ by up to 0.52 eV", "the sheet is polar, so its ionisation energy and affinity are those of the side that faces the contact; on the free sheet's far side the vacuum level differs from that side's by +0.74 eV, in r²SCAN", "a bond in the sheet has changed by over 10%, so the barriers only say where the free sheet's edges would lie"]}, "run_times": ["starting structure from the learned potential PET-MAD, 2 runs (120 to 132 atoms): 145 to 154 s each on 16 vCPUs (AMD EPYC).", "r²SCAN+rVV10 relaxation in our DFT code, 2 runs (120 to 132 atoms): 1,388 to 2,400 s each on 60 vCPUs (AMD EPYC, Intel Xeon).", "r²SCAN+rVV10 single point in our DFT code, 2 runs (120 to 132 atoms): 186 to 379 s each on 60 vCPUs (AMD EPYC).", "r²SCAN+rVV10 single points on the whole and its two parts in our DFT code, 2 runs (120 to 132 atoms): 287 to 438 s each on 60 vCPUs (AMD EPYC, Intel Xeon)."]}